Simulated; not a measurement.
{"series": "interstitial Si in a stack of Si₄O₅N₂ on Si(001), by its depth at interface 1, Si(001) under Si₄O₅N₂", "what_changes": "its depth, and with it the local bonds and strain, and the potential of any built-in field, which in a glass is an accident of this small cell", "about": "These values are gathered from the members' own records, and the series may have further members that aren't given here. A pair of members is compared in the methods that have both. The methods disagree on it if two put it in opposite orders, each by more than any stated margin, and it's otherwise too close to tell if one is within that margin. Signs are counted likewise. A percentage is null where the mean size is within the margin. Agreement between methods doesn't show that they're right.", "quantities": [{"quantity": "the formation energy of charge +2, in eV, with atoms exchanged with their elements and the Fermi level at the valence edge of Si", "methods_and_checks": ["Plane-wave PAW DFT, with waves that fade out about a cutoff of 510 eV and end at 561, the one k-point (¼, ¼, ¼) and 0.01 eV of Gaussian smearing. The meta-GGA r²SCAN and the screened hybrid HSE06 each relaxed all the atoms, at a fixed lattice. Each cell is a periodic stack of 200 to 350 atoms or so, and a charge's images are corrected for in a model of layered dielectrics. Each charge has the lowest form that a search found near that site with the charge kept at the defect. Where a level lies outside the stack's gap, one of its charges is only metastable, and may lie several eV over a form that gives its carrier to the bands. A layer's band edges are calculated apart, in the same functional on a k-mesh, and lined up by the potential at its inner atoms. They are the bulk material's, and lack a thin layer's confinement, though a monolayer's are those of the lone sheet. A crystal's have r²SCAN's shift from spin–orbit coupling, which nothing else has, and a glass's lie in the tails of its bands. Against 10 measured levels of dangling bonds at Si and SiC under SiO₂, HSE06 was 0.58 eV off on average (28% of the gap). That failed our check, as it did no better between like cases than predicting no change. On Si its +1/0 levels were on average 0.31 eV too low (28%), and its 0/−1 levels 0.13 eV too high (12%). On SiC those of a C adatom over a second-layer C, which may not be the measured centre, were 2.01 eV too high (62%). Against 46 measured levels of main-group defects in bulk crystals, placed in the middle of such stacks' channels, HSE06 gave a value for 43, and was 0.13 eV off on average (7% of the gap). That missed our marks, but beat predicting no change between like cases. Against 24 measured levels of transition metals placed likewise, HSE06 was 0.18 eV off on average (13% of the gap). That passed our check. Against 9 measured levels in insulators, which are less surely assigned, HSE06 gave a value for 7, and was 0.54 eV off on average (8% of the insulator's calculated gap), mostly too low. That missed our marks, but beat predicting no change between like cases. Against 36 measured valence offsets at insulators, HSE06 was 0.73 eV off on average (36% of their size), mostly too low. That missed our marks, but beat predicting no change between like cases. HSE06's isotropic hyperfine couplings were a median of 22% from 9 measured ones. That missed our marks, but beat predicting no change between like cases."], "members": [{"member": "3.5 Å into the Si from interface 1, Si(001) under Si₄O₅N₂ (started beside Si66)", "note": "In HSE06's charge +1, 0 and −1 the added atom has displaced one of the stack's own, which leaves Si94 as the interstitial. In HSE06's charge +2 the added atom has pushed one of the stack's own over 2 Å away. The place given is the added atom's, and the trap may lie several Å from it.", "HSE06": 2.83, "HISS": 2.92, "r²SCAN": 3.2}, {"member": "0.5 Å into the Si from interface 1, Si(001) under Si₄O₅N₂ (started beside O231)", "note": "In HSE06 these atoms have left their sites in the clean stack, by up to 2.4 Å: in charge +2 and +1, O185; in charge −1 and −2, O213. The energies and levels of such a charge include that rearrangement. In charge +2 the atoms ended in different forms in HSE06 and r²SCAN, so part of their difference is one of structure. In HSE06's charge +2 and +1 one of the stack's own H atoms has left its bond (Si112–H119), which makes another defect. Its energy and levels include that reaction. In HSE06's charge +2 and −2 the added atom has pushed one of the stack's own over 2 Å away. The place given is the added atom's, and the trap may lie several Å from it. A cell of twice the area moves HSE06's energy of charge +2 by -0.40 eV and +1 by -0.55 eV, so the values aren't converged to better than that. In a cell of twice the area, charge −1 didn't stay at the defect or gave no result, so it may be bound only by the small cell.", "HSE06": 1.51, "HISS": 1.19, "r²SCAN": 2.04}, {"member": "0.4 Å into the Si from interface 1, Si(001) under Si₄O₅N₂ (started beside Si110)", "note": "In HSE06's charge 0 one of the stack's own H atoms has left its bond (Si112–H119), which makes another defect. Its energy and levels include that reaction. In HSE06's charge +1 and 0 the added atom has pushed one of the stack's own over 2 Å away. The place given is the added atom's, and the trap may lie several Å from it.", "HSE06": 2.29, "HISS": 2.23, "r²SCAN": 2.78}, {"member": "0.4 Å into the Si from interface 1, Si(001) under Si₄O₅N₂ (started beside O224)", "HSE06": 2.29, "HISS": 2.22, "r²SCAN": 2.77}, {"member": "3.9 Å into the amorphous Si₄O₅N₂ from interface 1, Si(001) under Si₄O₅N₂ (started beside O212)", "note": "In charge +1 the atoms ended in different forms in HSE06 and r²SCAN, so part of their difference is one of structure. In HSE06's charge 0 one of the stack's own H atoms has left its bond (N143–H144), which makes another defect. Its energy and levels include that reaction. In HSE06's charge 0 the added atom has pushed one of the stack's own over 2 Å away. The place given is the added atom's, and the trap may lie several Å from it.", "HSE06": 3.49, "HISS": 3.4, "r²SCAN": 3.99}], "agreement": {"margin": 0.05, "all methods": {"on_each_member's_sign": {"agree": 5, "disagree": 0}, "on_each_pair's_order": {"agree": 9, "disagree": 0, "too_close_to_tell": 1}}, "HISS against HSE06": {"on_each_member's_sign": {"agree": 5, "disagree": 0}, "on_each_pair's_order": {"agree": 9, "disagree": 0, "too_close_to_tell": 1}, "mean_difference": -0.09, "mean_absolute_difference_as_percent_of_the_mean_size": 5.1, "mean_absolute_difference_in_changes_between_members_as_percent_of_their_mean_size": 18.9}, "r²SCAN against HSE06": {"on_each_member's_sign": {"agree": 5, "disagree": 0}, "on_each_pair's_order": {"agree": 9, "disagree": 0, "too_close_to_tell": 1}, "mean_difference": 0.474, "mean_absolute_difference_as_percent_of_the_mean_size": 19.1, "mean_absolute_difference_in_changes_between_members_as_percent_of_their_mean_size": 7.6}}}, {"quantity": "the level +2/+1, in eV over the valence edge of Si", "methods_and_checks": ["Plane-wave PAW DFT, with waves that fade out about a cutoff of 510 eV and end at 561, the one k-point (¼, ¼, ¼) and 0.01 eV of Gaussian smearing. The meta-GGA r²SCAN and the screened hybrid HSE06 each relaxed all the atoms, at a fixed lattice. Each cell is a periodic stack of 200 to 350 atoms or so, and a charge's images are corrected for in a model of layered dielectrics. Each charge has the lowest form that a search found near that site with the charge kept at the defect. Where a level lies outside the stack's gap, one of its charges is only metastable, and may lie several eV over a form that gives its carrier to the bands. A layer's band edges are calculated apart, in the same functional on a k-mesh, and lined up by the potential at its inner atoms. They are the bulk material's, and lack a thin layer's confinement, though a monolayer's are those of the lone sheet. A crystal's have r²SCAN's shift from spin–orbit coupling, which nothing else has, and a glass's lie in the tails of its bands. Against 10 measured levels of dangling bonds at Si and SiC under SiO₂, HSE06 was 0.58 eV off on average (28% of the gap). That failed our check, as it did no better between like cases than predicting no change. On Si its +1/0 levels were on average 0.31 eV too low (28%), and its 0/−1 levels 0.13 eV too high (12%). On SiC those of a C adatom over a second-layer C, which may not be the measured centre, were 2.01 eV too high (62%). Against 46 measured levels of main-group defects in bulk crystals, placed in the middle of such stacks' channels, HSE06 gave a value for 43, and was 0.13 eV off on average (7% of the gap). That missed our marks, but beat predicting no change between like cases. Against 24 measured levels of transition metals placed likewise, HSE06 was 0.18 eV off on average (13% of the gap). That passed our check. Against 9 measured levels in insulators, which are less surely assigned, HSE06 gave a value for 7, and was 0.54 eV off on average (8% of the insulator's calculated gap), mostly too low. That missed our marks, but beat predicting no change between like cases. Against 36 measured valence offsets at insulators, HSE06 was 0.73 eV off on average (36% of their size), mostly too low. That missed our marks, but beat predicting no change between like cases. HSE06's isotropic hyperfine couplings were a median of 22% from 9 measured ones. That missed our marks, but beat predicting no change between like cases."], "members": [{"member": "in charge +2, 3.5 Å into the Si from interface 1, Si(001) under Si₄O₅N₂; in charge +1, 1.6 Å into the Si from interface 1, Si(001) under Si₄O₅N₂ (started beside Si66)", "note": "In HSE06's charge +1, 0 and −1 the added atom has displaced one of the stack's own, which leaves Si94 as the interstitial. In HSE06's charge +2 the added atom has pushed one of the stack's own over 2 Å away. The place given is the added atom's, and the trap may lie several Å from it.", "HSE06": 0.05, "HISS": 0.09, "TASK": -0.2, "r²SCAN": -0.18}, {"member": "in charge +2, 0.4 Å into the Si from interface 1, Si(001) under Si₄O₅N₂; in charge +1, 1.2 Å into the Si from interface 1, Si(001) under Si₄O₅N₂ (started beside O224)", "note": "In HSE06 these two charges are never the lowest together.", "HSE06": 0.43, "HISS": 0.72, "TASK": -0.02, "r²SCAN": 0.12}, {"member": "in charge +2, 0.4 Å into the Si from interface 1, Si(001) under Si₄O₅N₂; in charge +1, 1.0 Å into the Si from interface 1, Si(001) under Si₄O₅N₂ (started beside Si110)", "note": "In HSE06 these two charges are never the lowest together. In HSE06's charge 0 one of the stack's own H atoms has left its bond (Si112–H119), which makes another defect. Its energy and levels include that reaction. In HSE06's charge +1 and 0 the added atom has pushed one of the stack's own over 2 Å away. The place given is the added atom's, and the trap may lie several Å from it.", "HSE06": 0.58, "HISS": 0.78, "TASK": 0.06, "r²SCAN": 0.22}, {"member": "in charge +2, 0.5 Å into the Si from interface 1, Si(001) under Si₄O₅N₂; in charge +1, 0.6 Å into the Si from interface 1, Si(001) under Si₄O₅N₂ (started beside O231)", "note": "In HSE06 these two charges are never the lowest together. In HSE06 these atoms have left their sites in the clean stack, by up to 2.4 Å: in charge +2 and +1, O185; in charge −1 and −2, O213. The energies and levels of such a charge include that rearrangement. In charge +2 the atoms ended in different forms in HSE06 and r²SCAN, so part of their difference is one of structure. In HSE06's charge +2 and +1 one of the stack's own H atoms has left its bond (Si112–H119), which makes another defect. Its energy and levels include that reaction. In HSE06's charge +2 and −2 the added atom has pushed one of the stack's own over 2 Å away. The place given is the added atom's, and the trap may lie several Å from it. A cell of twice the area moves HSE06's energy of charge +2 by -0.40 eV and +1 by -0.55 eV, so the values aren't converged to better than that. In a cell of twice the area, charge −1 didn't stay at the defect or gave no result, so it may be bound only by the small cell.", "HSE06": 0.28, "HISS": 0.38, "TASK": -0.04, "r²SCAN": -0.02}, {"member": "in charge +2, 3.9 Å into the amorphous Si₄O₅N₂ from interface 1, Si(001) under Si₄O₅N₂; in charge +1, 4.8 Å into the amorphous Si₄O₅N₂ from interface 1, Si(001) under Si₄O₅N₂ (started beside O212)", "note": "In HSE06 these two charges are never the lowest together. In charge +1 the atoms ended in different forms in HSE06 and r²SCAN, so part of their difference is one of structure. In HSE06's charge 0 one of the stack's own H atoms has left its bond (N143–H144), which makes another defect. Its energy and levels include that reaction. In HSE06's charge 0 the added atom has pushed one of the stack's own over 2 Å away. The place given is the added atom's, and the trap may lie several Å from it.", "HSE06": -0.45, "HISS": -0.58, "TASK": -0.56, "r²SCAN": -0.66}], "agreement": {"margin": 0.05, "HISS against HSE06": {"on_each_member's_sign": {"agree": 4, "disagree": 0, "too_close_to_tell": 1}, "on_each_pair's_order": {"agree": 10, "disagree": 0}, "mean_difference": 0.1, "mean_absolute_difference_as_percent_of_the_mean_size": 42.5, "mean_absolute_difference_in_changes_between_members_as_percent_of_their_mean_size": 41.0}, "TASK against HSE06": {"on_each_member's_sign": {"agree": 2, "disagree": 0, "too_close_to_tell": 3}, "on_each_pair's_order": {"agree": 9, "disagree": 0, "too_close_to_tell": 1}, "mean_difference": -0.33, "mean_absolute_difference_as_percent_of_the_mean_size": 92.2, "mean_absolute_difference_in_changes_between_members_as_percent_of_their_mean_size": 41.8}, "r²SCAN against HSE06": {"on_each_member's_sign": {"agree": 3, "disagree": 0, "too_close_to_tell": 2}, "on_each_pair's_order": {"agree": 10, "disagree": 0}, "mean_difference": -0.282, "mean_absolute_difference_as_percent_of_the_mean_size": 78.8, "mean_absolute_difference_in_changes_between_members_as_percent_of_their_mean_size": 15.6}}}, {"quantity": "the formation energy of charge −1, in eV, with atoms exchanged with their elements and the Fermi level at the valence edge of Si", "methods_and_checks": ["Plane-wave PAW DFT, with waves that fade out about a cutoff of 510 eV and end at 561, the one k-point (¼, ¼, ¼) and 0.01 eV of Gaussian smearing. The meta-GGA r²SCAN and the screened hybrid HSE06 each relaxed all the atoms, at a fixed lattice. Each cell is a periodic stack of 200 to 350 atoms or so, and a charge's images are corrected for in a model of layered dielectrics. Each charge has the lowest form that a search found near that site with the charge kept at the defect. Where a level lies outside the stack's gap, one of its charges is only metastable, and may lie several eV over a form that gives its carrier to the bands. A layer's band edges are calculated apart, in the same functional on a k-mesh, and lined up by the potential at its inner atoms. They are the bulk material's, and lack a thin layer's confinement, though a monolayer's are those of the lone sheet. A crystal's have r²SCAN's shift from spin–orbit coupling, which nothing else has, and a glass's lie in the tails of its bands. Against 10 measured levels of dangling bonds at Si and SiC under SiO₂, HSE06 was 0.58 eV off on average (28% of the gap). That failed our check, as it did no better between like cases than predicting no change. On Si its +1/0 levels were on average 0.31 eV too low (28%), and its 0/−1 levels 0.13 eV too high (12%). On SiC those of a C adatom over a second-layer C, which may not be the measured centre, were 2.01 eV too high (62%). Against 46 measured levels of main-group defects in bulk crystals, placed in the middle of such stacks' channels, HSE06 gave a value for 43, and was 0.13 eV off on average (7% of the gap). That missed our marks, but beat predicting no change between like cases. Against 24 measured levels of transition metals placed likewise, HSE06 was 0.18 eV off on average (13% of the gap). That passed our check. Against 9 measured levels in insulators, which are less surely assigned, HSE06 gave a value for 7, and was 0.54 eV off on average (8% of the insulator's calculated gap), mostly too low. That missed our marks, but beat predicting no change between like cases. Against 36 measured valence offsets at insulators, HSE06 was 0.73 eV off on average (36% of their size), mostly too low. That missed our marks, but beat predicting no change between like cases. HSE06's isotropic hyperfine couplings were a median of 22% from 9 measured ones. That missed our marks, but beat predicting no change between like cases."], "members": [{"member": "1.7 Å into the Si from interface 1, Si(001) under Si₄O₅N₂ (started beside Si66)", "note": "In HSE06's charge +1, 0 and −1 the added atom has displaced one of the stack's own, which leaves Si94 as the interstitial. In HSE06's charge +2 the added atom has pushed one of the stack's own over 2 Å away. The place given is the added atom's, and the trap may lie several Å from it.", "HSE06": 4.66, "HISS": 5.17, "r²SCAN": 4.27}, {"member": "0.0 Å into the amorphous Si₄O₅N₂ from interface 1, Si(001) under Si₄O₅N₂ (started beside O231)", "note": "In HSE06 these atoms have left their sites in the clean stack, by up to 2.4 Å: in charge +2 and +1, O185; in charge −1 and −2, O213. The energies and levels of such a charge include that rearrangement. In charge +2 the atoms ended in different forms in HSE06 and r²SCAN, so part of their difference is one of structure. In HSE06's charge +2 and +1 one of the stack's own H atoms has left its bond (Si112–H119), which makes another defect. Its energy and levels include that reaction. In HSE06's charge +2 and −2 the added atom has pushed one of the stack's own over 2 Å away. The place given is the added atom's, and the trap may lie several Å from it. A cell of twice the area moves HSE06's energy of charge +2 by -0.40 eV and +1 by -0.55 eV, so the values aren't converged to better than that. In a cell of twice the area, charge −1 didn't stay at the defect or gave no result, so it may be bound only by the small cell.", "HSE06": 3.23, "HISS": 3.57, "r²SCAN": 2.94}, {"member": "0.1 Å into the amorphous Si₄O₅N₂ from interface 1, Si(001) under Si₄O₅N₂ (started beside Si110)", "note": "In HSE06's charge 0 one of the stack's own H atoms has left its bond (Si112–H119), which makes another defect. Its energy and levels include that reaction. In HSE06's charge +1 and 0 the added atom has pushed one of the stack's own over 2 Å away. The place given is the added atom's, and the trap may lie several Å from it.", "HSE06": 4.08, "HISS": 4.5, "r²SCAN": 3.64}], "agreement": {"margin": 0.05, "all methods": {"on_each_member's_sign": {"agree": 3, "disagree": 0}, "on_each_pair's_order": {"agree": 3, "disagree": 0}}, "HISS against HSE06": {"on_each_member's_sign": {"agree": 3, "disagree": 0}, "on_each_pair's_order": {"agree": 3, "disagree": 0}, "mean_difference": 0.423, "mean_absolute_difference_as_percent_of_the_mean_size": 10.6, "mean_absolute_difference_in_changes_between_members_as_percent_of_their_mean_size": 11.9}, "r²SCAN against HSE06": {"on_each_member's_sign": {"agree": 3, "disagree": 0}, "on_each_pair's_order": {"agree": 3, "disagree": 0}, "mean_difference": -0.373, "mean_absolute_difference_as_percent_of_the_mean_size": 9.4, "mean_absolute_difference_in_changes_between_members_as_percent_of_their_mean_size": 10.5}}}, {"quantity": "the level 0/−1, in eV over the valence edge of Si", "methods_and_checks": ["Plane-wave PAW DFT, with waves that fade out about a cutoff of 510 eV and end at 561, the one k-point (¼, ¼, ¼) and 0.01 eV of Gaussian smearing. The meta-GGA r²SCAN and the screened hybrid HSE06 each relaxed all the atoms, at a fixed lattice. Each cell is a periodic stack of 200 to 350 atoms or so, and a charge's images are corrected for in a model of layered dielectrics. Each charge has the lowest form that a search found near that site with the charge kept at the defect. Where a level lies outside the stack's gap, one of its charges is only metastable, and may lie several eV over a form that gives its carrier to the bands. A layer's band edges are calculated apart, in the same functional on a k-mesh, and lined up by the potential at its inner atoms. They are the bulk material's, and lack a thin layer's confinement, though a monolayer's are those of the lone sheet. A crystal's have r²SCAN's shift from spin–orbit coupling, which nothing else has, and a glass's lie in the tails of its bands. Against 10 measured levels of dangling bonds at Si and SiC under SiO₂, HSE06 was 0.58 eV off on average (28% of the gap). That failed our check, as it did no better between like cases than predicting no change. On Si its +1/0 levels were on average 0.31 eV too low (28%), and its 0/−1 levels 0.13 eV too high (12%). On SiC those of a C adatom over a second-layer C, which may not be the measured centre, were 2.01 eV too high (62%). Against 46 measured levels of main-group defects in bulk crystals, placed in the middle of such stacks' channels, HSE06 gave a value for 43, and was 0.13 eV off on average (7% of the gap). That missed our marks, but beat predicting no change between like cases. Against 24 measured levels of transition metals placed likewise, HSE06 was 0.18 eV off on average (13% of the gap). That passed our check. Against 9 measured levels in insulators, which are less surely assigned, HSE06 gave a value for 7, and was 0.54 eV off on average (8% of the insulator's calculated gap), mostly too low. That missed our marks, but beat predicting no change between like cases. Against 36 measured valence offsets at insulators, HSE06 was 0.73 eV off on average (36% of their size), mostly too low. That missed our marks, but beat predicting no change between like cases. HSE06's isotropic hyperfine couplings were a median of 22% from 9 measured ones. That missed our marks, but beat predicting no change between like cases."], "members": [{"member": "in charge 0, 1.6 Å into the Si from interface 1, Si(001) under Si₄O₅N₂; in charge −1, 1.7 Å into the Si from interface 1, Si(001) under Si₄O₅N₂ (started beside Si66)", "note": "In HSE06's charge +1, 0 and −1 the added atom has displaced one of the stack's own, which leaves Si94 as the interstitial. In HSE06's charge +2 the added atom has pushed one of the stack's own over 2 Å away. The place given is the added atom's, and the trap may lie several Å from it.", "HSE06": 1.44, "HISS": 1.63, "TASK": 1.3, "r²SCAN": 1.13}, {"member": "in charge 0, 1.6 Å into the Si from interface 1, Si(001) under Si₄O₅N₂; in charge −1, 0.1 Å into the amorphous Si₄O₅N₂ from interface 1, Si(001) under Si₄O₅N₂ (started beside Si110)", "note": "In HSE06's charge 0 one of the stack's own H atoms has left its bond (Si112–H119), which makes another defect. Its energy and levels include that reaction. In HSE06's charge +1 and 0 the added atom has pushed one of the stack's own over 2 Å away. The place given is the added atom's, and the trap may lie several Å from it.", "HSE06": 2.07, "HISS": 2.44, "TASK": 1.84, "r²SCAN": 1.63}, {"member": "in charge 0, 0.3 Å into the amorphous Si₄O₅N₂ from interface 1, Si(001) under Si₄O₅N₂; in charge −1, 0.0 Å into the amorphous Si₄O₅N₂ from interface 1, Si(001) under Si₄O₅N₂ (started beside O231)", "note": "In HSE06 these two charges are never the lowest together. In HSE06 these atoms have left their sites in the clean stack, by up to 2.4 Å: in charge +2 and +1, O185; in charge −1 and −2, O213. The energies and levels of such a charge include that rearrangement. In charge +2 the atoms ended in different forms in HSE06 and r²SCAN, so part of their difference is one of structure. In HSE06's charge +2 and +1 one of the stack's own H atoms has left its bond (Si112–H119), which makes another defect. Its energy and levels include that reaction. In HSE06's charge +2 and −2 the added atom has pushed one of the stack's own over 2 Å away. The place given is the added atom's, and the trap may lie several Å from it. A cell of twice the area moves HSE06's energy of charge +2 by -0.40 eV and +1 by -0.55 eV, so the values aren't converged to better than that. In a cell of twice the area, charge −1 didn't stay at the defect or gave no result, so it may be bound only by the small cell.", "HSE06": 2.6, "HISS": 3.06, "TASK": 2.39, "r²SCAN": 2.26}], "agreement": {"margin": 0.05, "HISS against HSE06": {"on_each_member's_sign": {"agree": 3, "disagree": 0}, "on_each_pair's_order": {"agree": 3, "disagree": 0}, "mean_difference": 0.34, "mean_absolute_difference_as_percent_of_the_mean_size": 16.7, "mean_absolute_difference_in_changes_between_members_as_percent_of_their_mean_size": 23.3}, "TASK against HSE06": {"on_each_member's_sign": {"agree": 3, "disagree": 0}, "on_each_pair's_order": {"agree": 3, "disagree": 0}, "mean_difference": -0.193, "mean_absolute_difference_as_percent_of_the_mean_size": 9.5, "mean_absolute_difference_in_changes_between_members_as_percent_of_their_mean_size": 7.8}, "r²SCAN against HSE06": {"on_each_member's_sign": {"agree": 3, "disagree": 0}, "on_each_pair's_order": {"agree": 3, "disagree": 0}, "mean_difference": -0.363, "mean_absolute_difference_as_percent_of_the_mean_size": 17.8, "mean_absolute_difference_in_changes_between_members_as_percent_of_their_mean_size": 11.2}}}, {"quantity": "the formation energy of charge +1, in eV, with atoms exchanged with their elements and the Fermi level at the valence edge of Si", "methods_and_checks": ["Plane-wave PAW DFT, with waves that fade out about a cutoff of 510 eV and end at 561, the one k-point (¼, ¼, ¼) and 0.01 eV of Gaussian smearing. The meta-GGA r²SCAN and the screened hybrid HSE06 each relaxed all the atoms, at a fixed lattice. Each cell is a periodic stack of 200 to 350 atoms or so, and a charge's images are corrected for in a model of layered dielectrics. Each charge has the lowest form that a search found near that site with the charge kept at the defect. Where a level lies outside the stack's gap, one of its charges is only metastable, and may lie several eV over a form that gives its carrier to the bands. A layer's band edges are calculated apart, in the same functional on a k-mesh, and lined up by the potential at its inner atoms. They are the bulk material's, and lack a thin layer's confinement, though a monolayer's are those of the lone sheet. A crystal's have r²SCAN's shift from spin–orbit coupling, which nothing else has, and a glass's lie in the tails of its bands. Against 10 measured levels of dangling bonds at Si and SiC under SiO₂, HSE06 was 0.58 eV off on average (28% of the gap). That failed our check, as it did no better between like cases than predicting no change. On Si its +1/0 levels were on average 0.31 eV too low (28%), and its 0/−1 levels 0.13 eV too high (12%). On SiC those of a C adatom over a second-layer C, which may not be the measured centre, were 2.01 eV too high (62%). Against 46 measured levels of main-group defects in bulk crystals, placed in the middle of such stacks' channels, HSE06 gave a value for 43, and was 0.13 eV off on average (7% of the gap). That missed our marks, but beat predicting no change between like cases. Against 24 measured levels of transition metals placed likewise, HSE06 was 0.18 eV off on average (13% of the gap). That passed our check. Against 9 measured levels in insulators, which are less surely assigned, HSE06 gave a value for 7, and was 0.54 eV off on average (8% of the insulator's calculated gap), mostly too low. That missed our marks, but beat predicting no change between like cases. Against 36 measured valence offsets at insulators, HSE06 was 0.73 eV off on average (36% of their size), mostly too low. That missed our marks, but beat predicting no change between like cases. HSE06's isotropic hyperfine couplings were a median of 22% from 9 measured ones. That missed our marks, but beat predicting no change between like cases."], "members": [{"member": "1.6 Å into the Si from interface 1, Si(001) under Si₄O₅N₂ (started beside Si66)", "note": "In HSE06's charge +1, 0 and −1 the added atom has displaced one of the stack's own, which leaves Si94 as the interstitial. In HSE06's charge +2 the added atom has pushed one of the stack's own over 2 Å away. The place given is the added atom's, and the trap may lie several Å from it.", "HSE06": 2.88, "HISS": 3.02, "r²SCAN": 3.01}, {"member": "1.2 Å into the Si from interface 1, Si(001) under Si₄O₅N₂ (started beside O224)", "HSE06": 2.72, "HISS": 2.95, "r²SCAN": 2.89}, {"member": "1.0 Å into the Si from interface 1, Si(001) under Si₄O₅N₂ (started beside Si110)", "note": "In HSE06's charge 0 one of the stack's own H atoms has left its bond (Si112–H119), which makes another defect. Its energy and levels include that reaction. In HSE06's charge +1 and 0 the added atom has pushed one of the stack's own over 2 Å away. The place given is the added atom's, and the trap may lie several Å from it.", "HSE06": 2.87, "HISS": 3.0, "r²SCAN": 2.99}, {"member": "0.6 Å into the Si from interface 1, Si(001) under Si₄O₅N₂ (started beside O231)", "note": "In HSE06 these atoms have left their sites in the clean stack, by up to 2.4 Å: in charge +2 and +1, O185; in charge −1 and −2, O213. The energies and levels of such a charge include that rearrangement. In charge +2 the atoms ended in different forms in HSE06 and r²SCAN, so part of their difference is one of structure. In HSE06's charge +2 and +1 one of the stack's own H atoms has left its bond (Si112–H119), which makes another defect. Its energy and levels include that reaction. In HSE06's charge +2 and −2 the added atom has pushed one of the stack's own over 2 Å away. The place given is the added atom's, and the trap may lie several Å from it. A cell of twice the area moves HSE06's energy of charge +2 by -0.40 eV and +1 by -0.55 eV, so the values aren't converged to better than that. In a cell of twice the area, charge −1 didn't stay at the defect or gave no result, so it may be bound only by the small cell.", "HSE06": 1.79, "HISS": 1.58, "r²SCAN": 2.02}, {"member": "4.8 Å into the amorphous Si₄O₅N₂ from interface 1, Si(001) under Si₄O₅N₂ (started beside O212)", "note": "In charge +1 the atoms ended in different forms in HSE06 and r²SCAN, so part of their difference is one of structure. In HSE06's charge 0 one of the stack's own H atoms has left its bond (N143–H144), which makes another defect. Its energy and levels include that reaction. In HSE06's charge 0 the added atom has pushed one of the stack's own over 2 Å away. The place given is the added atom's, and the trap may lie several Å from it.", "HSE06": 3.04, "HISS": 2.82, "r²SCAN": 3.32}], "agreement": {"margin": 0.05, "all methods": {"on_each_member's_sign": {"agree": 5, "disagree": 0}, "on_each_pair's_order": {"agree": 5, "disagree": 3, "too_close_to_tell": 2}}, "HISS against HSE06": {"on_each_member's_sign": {"agree": 5, "disagree": 0}, "on_each_pair's_order": {"agree": 5, "disagree": 3, "too_close_to_tell": 2}, "mean_difference": 0.014, "mean_absolute_difference_as_percent_of_the_mean_size": 7.0, "mean_absolute_difference_in_changes_between_members_as_percent_of_their_mean_size": 47.0}, "r²SCAN against HSE06": {"on_each_member's_sign": {"agree": 5, "disagree": 0}, "on_each_pair's_order": {"agree": 9, "disagree": 0, "too_close_to_tell": 1}, "mean_difference": 0.186, "mean_absolute_difference_as_percent_of_the_mean_size": 7.0, "mean_absolute_difference_in_changes_between_members_as_percent_of_their_mean_size": 15.8}}}, {"quantity": "the level +1/0, in eV over the valence edge of Si", "methods_and_checks": ["Plane-wave PAW DFT, with waves that fade out about a cutoff of 510 eV and end at 561, the one k-point (¼, ¼, ¼) and 0.01 eV of Gaussian smearing. The meta-GGA r²SCAN and the screened hybrid HSE06 each relaxed all the atoms, at a fixed lattice. Each cell is a periodic stack of 200 to 350 atoms or so, and a charge's images are corrected for in a model of layered dielectrics. Each charge has the lowest form that a search found near that site with the charge kept at the defect. Where a level lies outside the stack's gap, one of its charges is only metastable, and may lie several eV over a form that gives its carrier to the bands. A layer's band edges are calculated apart, in the same functional on a k-mesh, and lined up by the potential at its inner atoms. They are the bulk material's, and lack a thin layer's confinement, though a monolayer's are those of the lone sheet. A crystal's have r²SCAN's shift from spin–orbit coupling, which nothing else has, and a glass's lie in the tails of its bands. Against 10 measured levels of dangling bonds at Si and SiC under SiO₂, HSE06 was 0.58 eV off on average (28% of the gap). That failed our check, as it did no better between like cases than predicting no change. On Si its +1/0 levels were on average 0.31 eV too low (28%), and its 0/−1 levels 0.13 eV too high (12%). On SiC those of a C adatom over a second-layer C, which may not be the measured centre, were 2.01 eV too high (62%). Against 46 measured levels of main-group defects in bulk crystals, placed in the middle of such stacks' channels, HSE06 gave a value for 43, and was 0.13 eV off on average (7% of the gap). That missed our marks, but beat predicting no change between like cases. Against 24 measured levels of transition metals placed likewise, HSE06 was 0.18 eV off on average (13% of the gap). That passed our check. Against 9 measured levels in insulators, which are less surely assigned, HSE06 gave a value for 7, and was 0.54 eV off on average (8% of the insulator's calculated gap), mostly too low. That missed our marks, but beat predicting no change between like cases. Against 36 measured valence offsets at insulators, HSE06 was 0.73 eV off on average (36% of their size), mostly too low. That missed our marks, but beat predicting no change between like cases. HSE06's isotropic hyperfine couplings were a median of 22% from 9 measured ones. That missed our marks, but beat predicting no change between like cases."], "members": [{"member": "in charge +1, 1.6 Å into the Si from interface 1, Si(001) under Si₄O₅N₂; in charge 0, 1.6 Å into the Si from interface 1, Si(001) under Si₄O₅N₂ (started beside Si66)", "note": "In HSE06's charge +1, 0 and −1 the added atom has displaced one of the stack's own, which leaves Si94 as the interstitial. In HSE06's charge +2 the added atom has pushed one of the stack's own over 2 Å away. The place given is the added atom's, and the trap may lie several Å from it.", "HSE06": 0.35, "HISS": 0.52, "TASK": 0.04, "r²SCAN": 0.12}, {"member": "in charge +1, 1.0 Å into the Si from interface 1, Si(001) under Si₄O₅N₂; in charge 0, 1.6 Å into the Si from interface 1, Si(001) under Si₄O₅N₂ (started beside Si110)", "note": "In HSE06 these two charges are never the lowest together. In HSE06's charge 0 one of the stack's own H atoms has left its bond (Si112–H119), which makes another defect. Its energy and levels include that reaction. In HSE06's charge +1 and 0 the added atom has pushed one of the stack's own over 2 Å away. The place given is the added atom's, and the trap may lie several Å from it.", "HSE06": -0.86, "HISS": -0.94, "TASK": -1.22, "r²SCAN": -0.99}, {"member": "in charge +1, 1.2 Å into the Si from interface 1, Si(001) under Si₄O₅N₂; in charge 0, 1.2 Å into the Si from interface 1, Si(001) under Si₄O₅N₂ (started beside O224)", "note": "In HSE06 these two charges are never the lowest together.", "HSE06": 0.3, "HISS": 0.49, "TASK": 0.13, "r²SCAN": 0.11}, {"member": "in charge +1, 0.6 Å into the Si from interface 1, Si(001) under Si₄O₅N₂; in charge 0, 0.3 Å into the amorphous Si₄O₅N₂ from interface 1, Si(001) under Si₄O₅N₂ (started beside O231)", "note": "In HSE06 these two charges are never the lowest together. In HSE06 these atoms have left their sites in the clean stack, by up to 2.4 Å: in charge +2 and +1, O185; in charge −1 and −2, O213. The energies and levels of such a charge include that rearrangement. In charge +2 the atoms ended in different forms in HSE06 and r²SCAN, so part of their difference is one of structure. In HSE06's charge +2 and +1 one of the stack's own H atoms has left its bond (Si112–H119), which makes another defect. Its energy and levels include that reaction. In HSE06's charge +2 and −2 the added atom has pushed one of the stack's own over 2 Å away. The place given is the added atom's, and the trap may lie several Å from it. A cell of twice the area moves HSE06's energy of charge +2 by -0.40 eV and +1 by -0.55 eV, so the values aren't converged to better than that. In a cell of twice the area, charge −1 didn't stay at the defect or gave no result, so it may be bound only by the small cell.", "HSE06": -1.15, "HISS": -1.07, "TASK": -1.27, "r²SCAN": -1.34}, {"member": "in charge +1, 4.8 Å into the amorphous Si₄O₅N₂ from interface 1, Si(001) under Si₄O₅N₂; in charge 0, 4.4 Å into the amorphous Si₄O₅N₂ from interface 1, Si(001) under Si₄O₅N₂ (started beside O212)", "note": "In HSE06 these two charges are never the lowest together. In charge +1 the atoms ended in different forms in HSE06 and r²SCAN, so part of their difference is one of structure. In HSE06's charge 0 one of the stack's own H atoms has left its bond (N143–H144), which makes another defect. Its energy and levels include that reaction. In HSE06's charge 0 the added atom has pushed one of the stack's own over 2 Å away. The place given is the added atom's, and the trap may lie several Å from it.", "HSE06": -1.73, "HISS": -1.5, "TASK": -2.94, "r²SCAN": -2.15}], "agreement": {"margin": 0.05, "HISS against HSE06": {"on_each_member's_sign": {"agree": 5, "disagree": 0}, "on_each_pair's_order": {"agree": 9, "disagree": 0, "too_close_to_tell": 1}, "mean_difference": 0.118, "mean_absolute_difference_as_percent_of_the_mean_size": 17.1, "mean_absolute_difference_in_changes_between_members_as_percent_of_their_mean_size": 13.0}, "TASK against HSE06": {"on_each_member's_sign": {"agree": 4, "disagree": 0, "too_close_to_tell": 1}, "on_each_pair's_order": {"agree": 8, "disagree": 0, "too_close_to_tell": 2}, "mean_difference": -0.434, "mean_absolute_difference_as_percent_of_the_mean_size": 49.4, "mean_absolute_difference_in_changes_between_members_as_percent_of_their_mean_size": 42.2}, "r²SCAN against HSE06": {"on_each_member's_sign": {"agree": 5, "disagree": 0}, "on_each_pair's_order": {"agree": 9, "disagree": 0, "too_close_to_tell": 1}, "mean_difference": -0.232, "mean_absolute_difference_as_percent_of_the_mean_size": 26.4, "mean_absolute_difference_in_changes_between_members_as_percent_of_their_mean_size": 11.1}}}, {"quantity": "the formation energy of charge 0, in eV, with atoms exchanged with their elements", "methods_and_checks": ["Plane-wave PAW DFT, with waves that fade out about a cutoff of 510 eV and end at 561, the one k-point (¼, ¼, ¼) and 0.01 eV of Gaussian smearing. The meta-GGA r²SCAN and the screened hybrid HSE06 each relaxed all the atoms, at a fixed lattice. Each cell is a periodic stack of 200 to 350 atoms or so, and a charge's images are corrected for in a model of layered dielectrics. Each charge has the lowest form that a search found near that site with the charge kept at the defect. Where a level lies outside the stack's gap, one of its charges is only metastable, and may lie several eV over a form that gives its carrier to the bands. A layer's band edges are calculated apart, in the same functional on a k-mesh, and lined up by the potential at its inner atoms. They are the bulk material's, and lack a thin layer's confinement, though a monolayer's are those of the lone sheet. A crystal's have r²SCAN's shift from spin–orbit coupling, which nothing else has, and a glass's lie in the tails of its bands. Against 10 measured levels of dangling bonds at Si and SiC under SiO₂, HSE06 was 0.58 eV off on average (28% of the gap). That failed our check, as it did no better between like cases than predicting no change. On Si its +1/0 levels were on average 0.31 eV too low (28%), and its 0/−1 levels 0.13 eV too high (12%). On SiC those of a C adatom over a second-layer C, which may not be the measured centre, were 2.01 eV too high (62%). Against 46 measured levels of main-group defects in bulk crystals, placed in the middle of such stacks' channels, HSE06 gave a value for 43, and was 0.13 eV off on average (7% of the gap). That missed our marks, but beat predicting no change between like cases. Against 24 measured levels of transition metals placed likewise, HSE06 was 0.18 eV off on average (13% of the gap). That passed our check. Against 9 measured levels in insulators, which are less surely assigned, HSE06 gave a value for 7, and was 0.54 eV off on average (8% of the insulator's calculated gap), mostly too low. That missed our marks, but beat predicting no change between like cases. Against 36 measured valence offsets at insulators, HSE06 was 0.73 eV off on average (36% of their size), mostly too low. That missed our marks, but beat predicting no change between like cases. HSE06's isotropic hyperfine couplings were a median of 22% from 9 measured ones. That missed our marks, but beat predicting no change between like cases."], "members": [{"member": "1.6 Å into the Si from interface 1, Si(001) under Si₄O₅N₂ (started beside Si110)", "note": "In HSE06's charge 0 one of the stack's own H atoms has left its bond (Si112–H119), which makes another defect. Its energy and levels include that reaction. In HSE06's charge +1 and 0 the added atom has pushed one of the stack's own over 2 Å away. The place given is the added atom's, and the trap may lie several Å from it.", "HSE06": 2.01, "HISS": 2.06, "r²SCAN": 2.01}, {"member": "1.6 Å into the Si from interface 1, Si(001) under Si₄O₅N₂ (started beside Si66)", "note": "In HSE06's charge +1, 0 and −1 the added atom has displaced one of the stack's own, which leaves Si94 as the interstitial. In HSE06's charge +2 the added atom has pushed one of the stack's own over 2 Å away. The place given is the added atom's, and the trap may lie several Å from it.", "HSE06": 3.23, "HISS": 3.54, "r²SCAN": 3.13}, {"member": "1.2 Å into the Si from interface 1, Si(001) under Si₄O₅N₂ (started beside O224)", "HSE06": 3.02, "HISS": 3.44, "r²SCAN": 3.0}, {"member": "0.3 Å into the amorphous Si₄O₅N₂ from interface 1, Si(001) under Si₄O₅N₂ (started beside O231)", "note": "In HSE06 these atoms have left their sites in the clean stack, by up to 2.4 Å: in charge +2 and +1, O185; in charge −1 and −2, O213. The energies and levels of such a charge include that rearrangement. In charge +2 the atoms ended in different forms in HSE06 and r²SCAN, so part of their difference is one of structure. In HSE06's charge +2 and +1 one of the stack's own H atoms has left its bond (Si112–H119), which makes another defect. Its energy and levels include that reaction. In HSE06's charge +2 and −2 the added atom has pushed one of the stack's own over 2 Å away. The place given is the added atom's, and the trap may lie several Å from it. A cell of twice the area moves HSE06's energy of charge +2 by -0.40 eV and +1 by -0.55 eV, so the values aren't converged to better than that. In a cell of twice the area, charge −1 didn't stay at the defect or gave no result, so it may be bound only by the small cell.", "HSE06": 0.64, "HISS": 0.51, "r²SCAN": 0.69}, {"member": "4.4 Å into the amorphous Si₄O₅N₂ from interface 1, Si(001) under Si₄O₅N₂ (started beside O212)", "note": "In charge +1 the atoms ended in different forms in HSE06 and r²SCAN, so part of their difference is one of structure. In HSE06's charge 0 one of the stack's own H atoms has left its bond (N143–H144), which makes another defect. Its energy and levels include that reaction. In HSE06's charge 0 the added atom has pushed one of the stack's own over 2 Å away. The place given is the added atom's, and the trap may lie several Å from it.", "HSE06": 1.3, "HISS": 1.32}]}, {"quantity": "the level +2/0, in eV over the valence edge of Si", "methods_and_checks": ["Plane-wave PAW DFT, with waves that fade out about a cutoff of 510 eV and end at 561, the one k-point (¼, ¼, ¼) and 0.01 eV of Gaussian smearing. The meta-GGA r²SCAN and the screened hybrid HSE06 each relaxed all the atoms, at a fixed lattice. Each cell is a periodic stack of 200 to 350 atoms or so, and a charge's images are corrected for in a model of layered dielectrics. Each charge has the lowest form that a search found near that site with the charge kept at the defect. Where a level lies outside the stack's gap, one of its charges is only metastable, and may lie several eV over a form that gives its carrier to the bands. A layer's band edges are calculated apart, in the same functional on a k-mesh, and lined up by the potential at its inner atoms. They are the bulk material's, and lack a thin layer's confinement, though a monolayer's are those of the lone sheet. A crystal's have r²SCAN's shift from spin–orbit coupling, which nothing else has, and a glass's lie in the tails of its bands. Against 10 measured levels of dangling bonds at Si and SiC under SiO₂, HSE06 was 0.58 eV off on average (28% of the gap). That failed our check, as it did no better between like cases than predicting no change. On Si its +1/0 levels were on average 0.31 eV too low (28%), and its 0/−1 levels 0.13 eV too high (12%). On SiC those of a C adatom over a second-layer C, which may not be the measured centre, were 2.01 eV too high (62%). Against 46 measured levels of main-group defects in bulk crystals, placed in the middle of such stacks' channels, HSE06 gave a value for 43, and was 0.13 eV off on average (7% of the gap). That missed our marks, but beat predicting no change between like cases. Against 24 measured levels of transition metals placed likewise, HSE06 was 0.18 eV off on average (13% of the gap). That passed our check. Against 9 measured levels in insulators, which are less surely assigned, HSE06 gave a value for 7, and was 0.54 eV off on average (8% of the insulator's calculated gap), mostly too low. That missed our marks, but beat predicting no change between like cases. Against 36 measured valence offsets at insulators, HSE06 was 0.73 eV off on average (36% of their size), mostly too low. That missed our marks, but beat predicting no change between like cases. HSE06's isotropic hyperfine couplings were a median of 22% from 9 measured ones. That missed our marks, but beat predicting no change between like cases."], "members": [{"member": "in charge +2, 0.4 Å into the Si from interface 1, Si(001) under Si₄O₅N₂; in charge 0, 1.6 Å into the Si from interface 1, Si(001) under Si₄O₅N₂ (started beside Si110)", "note": "In HSE06's charge 0 one of the stack's own H atoms has left its bond (Si112–H119), which makes another defect. Its energy and levels include that reaction. In HSE06's charge +1 and 0 the added atom has pushed one of the stack's own over 2 Å away. The place given is the added atom's, and the trap may lie several Å from it.", "HSE06": -0.14, "HISS": -0.08, "TASK": -0.58, "r²SCAN": -0.39}, {"member": "in charge +2, 0.4 Å into the Si from interface 1, Si(001) under Si₄O₅N₂; in charge 0, 1.2 Å into the Si from interface 1, Si(001) under Si₄O₅N₂ (started beside O224)", "HSE06": 0.37, "HISS": 0.61, "TASK": 0.06, "r²SCAN": 0.11}, {"member": "in charge +2, 0.5 Å into the Si from interface 1, Si(001) under Si₄O₅N₂; in charge 0, 0.3 Å into the amorphous Si₄O₅N₂ from interface 1, Si(001) under Si₄O₅N₂ (started beside O231)", "note": "In HSE06 these atoms have left their sites in the clean stack, by up to 2.4 Å: in charge +2 and +1, O185; in charge −1 and −2, O213. The energies and levels of such a charge include that rearrangement. In charge +2 the atoms ended in different forms in HSE06 and r²SCAN, so part of their difference is one of structure. In HSE06's charge +2 and +1 one of the stack's own H atoms has left its bond (Si112–H119), which makes another defect. Its energy and levels include that reaction. In HSE06's charge +2 and −2 the added atom has pushed one of the stack's own over 2 Å away. The place given is the added atom's, and the trap may lie several Å from it. A cell of twice the area moves HSE06's energy of charge +2 by -0.40 eV and +1 by -0.55 eV, so the values aren't converged to better than that. In a cell of twice the area, charge −1 didn't stay at the defect or gave no result, so it may be bound only by the small cell.", "HSE06": -0.44, "HISS": -0.34, "TASK": -0.66, "r²SCAN": -0.68}, {"member": "in charge +2, 3.9 Å into the amorphous Si₄O₅N₂ from interface 1, Si(001) under Si₄O₅N₂; in charge 0, 4.4 Å into the amorphous Si₄O₅N₂ from interface 1, Si(001) under Si₄O₅N₂ (started beside O212)", "note": "In charge +1 the atoms ended in different forms in HSE06 and r²SCAN, so part of their difference is one of structure. In HSE06's charge 0 one of the stack's own H atoms has left its bond (N143–H144), which makes another defect. Its energy and levels include that reaction. In HSE06's charge 0 the added atom has pushed one of the stack's own over 2 Å away. The place given is the added atom's, and the trap may lie several Å from it.", "HSE06": -1.09, "HISS": -1.04, "TASK": -1.75, "r²SCAN": -1.41}], "agreement": {"margin": 0.05, "HISS against HSE06": {"on_each_member's_sign": {"agree": 4, "disagree": 0}, "on_each_pair's_order": {"agree": 6, "disagree": 0}, "mean_difference": 0.113, "mean_absolute_difference_as_percent_of_the_mean_size": 22.1, "mean_absolute_difference_in_changes_between_members_as_percent_of_their_mean_size": 13.0}, "TASK against HSE06": {"on_each_member's_sign": {"agree": 4, "disagree": 0}, "on_each_pair's_order": {"agree": 6, "disagree": 0}, "mean_difference": -0.407, "mean_absolute_difference_as_percent_of_the_mean_size": 79.9, "mean_absolute_difference_in_changes_between_members_as_percent_of_their_mean_size": 31.0}, "r²SCAN against HSE06": {"on_each_member's_sign": {"agree": 4, "disagree": 0}, "on_each_pair's_order": {"agree": 6, "disagree": 0}, "mean_difference": -0.267, "mean_absolute_difference_as_percent_of_the_mean_size": 52.5, "mean_absolute_difference_in_changes_between_members_as_percent_of_their_mean_size": 5.3}}}]}